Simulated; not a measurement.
{"formula": "Ba3Sn2MoO9", "space_group": "C2/m", "property": "altermagnetism and spin splitting", "method": {"name": "r²SCAN+U (U = 2.7 eV on Mo)", "program": "dft", "known_error": "Its classing of a given order agreed with a second analysis for all 137 antiferromagnets in our tests, so it is as sure as the calculated order and structure."}, "notes": ["The values leave out spin–orbit coupling.", "The remaining notes are on the crystal's structure and ground state.", "The gap in r²SCAN+U may be too narrow, but a U on Mo or W can also open a gap in a crystal that is really a metal.", "r²SCAN+U can choose the wrong magnetic order, or give one to a crystal that really has none.", "With a U, an order of the d orbitals can distort a crystal far more than it really does."], "values": {"is_altermagnet": false, "largest_spin_moment_within_a_sphere_μB": 1.11}, "structure": {"cell": {"a": 10.138, "b": 5.801, "c": 7.14, "beta": 90.74}, "sites": [["Ba", "2a", 0, 0, 0], ["Ba", "4i", 0.332, 0, 0.6652], ["Sn", "4i", 0.3338, 0, 0.1672], ["Mo", "2c", 0, 0, 0.5], ["O", "2b", 0, 0.5, 0], ["O", "4e", 0.25, 0.25, 0], ["O", "4i", 0.1718, 0, 0.3349], ["O", "8j", 0.0793, 0.2471, 0.6663]], "relaxed_in": "r²SCAN+U (U = 2.7 eV on Mo)", "starting_structure": "a calculated one from the Alexandria database"}, "ground_state": {"method": "r²SCAN+U", "program": "dft", "energy_above_hull_meV_per_atom": 17, "magnetic_order": "antiferromagnetic"}, "notes_on_the_results": {"notes": ["In the calculated order, spins are parallel out to 5.80 Å, and opposed in all of the Mo–Mo pairs at 5.84 Å and in none at 7.14 Å. The real crystal's pattern can be another.", "It isn't an altermagnet, since a translation takes one spin's atoms to the other's, which makes the two spins' bands the same at every k-point. None of the orders that were searched is one.", "The remaining notes are on the crystal's structure and ground state.", "The crystal's relaxation began in space group P-3m1 with 15 atoms in the primitive cell, and didn't keep that symmetry."]}}